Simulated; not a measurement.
{"formula": "YTaON2", "space_group": "P1", "property": "Bader charges", "method": {"name": "r²SCAN, with Bader's analysis of the density", "program": "our DFT code", "known_error": "In our tests on over 100 crystals, our DFT code's and VASP's mean charges of an element differed by 0.01 e in the median, and by about 0.3 e at most, in perchlorates, where our DFT code's match a calculation with all the electrons."}, "notes": ["Sites are numbered by element in the order of the structure's list, and are given only where an element's atoms differ by 0.05 e or more.", "A Bader charge is not an oxidation state: in a salt it's usually smaller, and in an alloy it also counts how the atoms share the space.", "Our own script averages the atoms' charges, and gives any maximum of the density on a bond between two like atoms of a non-metal or metalloid to those atoms.", "The values leave out spin–orbit coupling.", "The remaining notes are on the crystal's structure and ground state.", "The gap in r²SCAN is typically 20 to 30% too narrow, by our tests."], "values": {"mean_charges_e": {"Y": 2.14, "Ta": 2.69, "O": -1.41, "N": -1.71}, "charges_of_unlike_sites_e": {"Y1": 2.15, "Y2": 2.13, "Y3": 2.17, "Y4": 2.11, "Y5": 2.14, "Y6": 2.14, "Y7": 2.16, "Y8": 2.12, "Ta1": 2.68, "Ta2": 2.67, "Ta3": 2.73, "Ta4": 2.68, "Ta5": 2.67, "Ta6": 2.69, "Ta7": 2.72, "Ta8": 2.68}, "mean_basin_volumes_Å3": {"Y": 12.6, "Ta": 9.6, "O": 12.5, "N": 13.6}}, "structure": {"cell": {"a": 5.502, "b": 9.723, "c": 9.725, "alpha": 71.82, "beta": 90, "gamma": 90.01}, "sites": [["Y", "1a", 0, 0, 0], ["Y", "1a", 0.0026, 0.4986, 0.5035], ["Y", "1a", 0.4644, 0.2557, 0.7421], ["Y", "1a", 0.4731, 0.7609, 0.2452], ["Y", "1a", 0.4958, 0.0633, 0.437], ["Y", "1a", 0.506, 0.5645, 0.9366], ["Y", "1a", 0.9655, 0.3075, 0.1937], ["Y", "1a", 0.9724, 0.8047, 0.6988], ["Ta", "1a", 0.004, 0.4157, 0.8454], ["Ta", "1a", 0.0049, 0.6509, 0.0967], ["Ta", "1a", 0.4647, 0.1511, 0.0895], ["Ta", "1a", 0.4957, 0.4221, 0.334], ["Ta", "1a", 0.5031, 0.6578, 0.5873], ["Ta", "1a", 0.5025, 0.9076, 0.8532], ["Ta", "1a", 0.9617, 0.1513, 0.5873], ["Ta", "1a", 0.9949, 0.8968, 0.3596], ["O", "1a", 0.1743, 0.0446, 0.774], ["O", "1a", 0.2683, 0.2867, 0.5303], ["O", "1a", 0.3648, 0.2646, 0.2446], ["O", "1a", 0.3684, 0.7667, 0.7415], ["O", "1a", 0.6758, 0.3366, 0.9852], ["O", "1a", 0.7688, 0.093, 0.2254], ["O", "1a", 0.8665, 0.3007, 0.7064], ["O", "1a", 0.8666, 0.8097, 0.2005], ["N", "1a", 0.082, 0.0162, 0.4899], ["N", "1a", 0.0848, 0.5175, 0.9878], ["N", "1a", 0.1742, 0.536, 0.2758], ["N", "1a", 0.1738, 0.73, 0.4682], ["N", "1a", 0.1768, 0.2312, 0.9699], ["N", "1a", 0.2716, 0.7918, 0.0202], ["N", "1a", 0.2745, 0.9855, 0.2174], ["N", "1a", 0.2759, 0.4814, 0.7196], ["N", "1a", 0.5826, 0.5486, 0.4547], ["N", "1a", 0.5841, 0.0535, 0.9542], ["N", "1a", 0.6732, 0.838, 0.4714], ["N", "1a", 0.6737, 0.0322, 0.6683], ["N", "1a", 0.6754, 0.5311, 0.1677], ["N", "1a", 0.7739, 0.279, 0.4213], ["N", "1a", 0.773, 0.5824, 0.7276], ["N", "1a", 0.7748, 0.7826, 0.9206]], "relaxed_in": "r²SCAN", "starting_structure": "a calculated one from the Open Quantum Materials Database"}, "ground_state": {"method": "r²SCAN", "program": "our DFT code", "energy_above_hull_meV_per_atom": 3, "magnetic_order": "none"}, "run_times": {"this_property": ["Our DFT code, r²SCAN single point with Bader charges (40 atoms, 84 k-points): 55 s on 16 vCPUs (AMD EPYC)."]}}